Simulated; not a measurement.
{"formula": "Ba3YMnS6", "space_group": "R-3c", "property": "surface energy and work function", "of": {"face": "(1 0 -1 1)", "terminations": ["S, with Mn at 0.32 Å beneath it as cut", "S, with Ba at 0.36 Å beneath it as cut"]}, "method": {"name": "r²SCAN+rVV10 on a slab", "program": "dft", "known_error": "In our r²SCAN tests on four faces of Fe and Ni, work functions were 0.25 to 1.0 eV too low, and Fe's mean surface energy matched measurement; other magnets' are untested."}, "notes": ["The slab was started in the crystal's magnetic order, and no other was tried at the face.", "The surface stress is rough: in our test on one face of a metal, it went from 0.8 to 1.9 N/m with the mesh and the thickness.", "The moments are sizes, for each element's outermost atoms, however deep those lie. Each is within a sphere whose radius is about 0.4 of its atom's shortest bond, so a change in that bond at the face changes the value by that alone.", "The cut breaks 14.7 Ba–S (3.18 to 3.31 Å), 2.9 Mn–S (2.51 Å) and 1.5 Y–S (2.73 Å) bonds per nm², for the two new faces together.", "The slab's two sides differ, so its energy and stress are their means, and any pair of numbers is in the order of the terminations.", "The slab is bare and stoichiometric. A learned potential (PET-OMat) chose its cut and starting positions, from which r²SCAN+rVV10 relaxed it, with its middle held. A reconstruction may have been missed, and no other thickness was tried.", "The remaining notes are on the crystal's structure and ground state.", "Without a U, r²SCAN+rVV10 can turn an insulating sulfide or selenide with moments into a metal, as r²SCAN did GaV₄S₈ in our tests, though most such metals had no gap in HSE06 either.", "r²SCAN+rVV10 can give a metal moments that are too large, or that the real one lacks, and can choose the wrong order."], "caution": "Some of these results are doubtful; see the notes after them.", "structure": {"cell": {"a": 11.977, "c": 13.544}, "sites": [["Ba", "18e", 0.379, 0, 0.25], ["Y", "6a", 0, 0, 0.25], ["Mn", "6b", 0, 0, 0], ["S", "36f", 0.0275, 0.1787, 0.3873]], "relaxed_in": "r²SCAN+rVV10", "starting_structure": "a guess, made by putting other elements into another crystal's structure, and relaxing or resizing it with learned potentials", "slab": {"atoms": 44, "thickness_A": 16.5, "surface_cell": {"a": 8.26, "b": 8.26, "gamma": 93.0}}}, "values": {"mean_surface_energy_J_per_m2": 0.81, "work_function_eV": [5.32, 4.25], "mean_tensile_surface_stress_averaged_over_directions_N_per_m": 0.4, "outer_atoms_move_out_from_slab_middle_A": [{"S": -0.02}, {"S": 0.36}], "moment_within_spheres_of_topmost_atoms_μB": [{"Mn": 3.47}, {"Mn": 4.04}], "their_moment_within_spheres_in_the_crystal_μB": [{"Mn": 3.84}, {"Mn": 3.84}]}, "ground_state": {"method": "r²SCAN+rVV10", "program": "dft", "energy_above_hull_meV_per_atom": 0, "magnetic_order": "ferromagnetic"}, "notes_on_the_results": {"notes": ["Relaxing moves S atoms by up to 1.4 Å, so the values are of a face that has rearranged, and may no longer end as it was cut.", "Another cut of this face gives 0.82 J/m², as the mean of its two sides.", "The remaining notes are on the crystal's structure and ground state.", "The Mn ions lie on a symmetry axis and, by a rough count from the net moment, may have their d level partly filled. Uniform strains that split it led to no clearly lower state, but no run started from a Jahn–Teller distortion that alternates from ion to ion. So r²SCAN+rVV10 could have missed a gap that needs such a distortion, or an order of the orbitals or charges.", "The ground state's Fermi level lies about 0.3 eV above a gap of about 0.7 eV, with 2 electrons between them for every 22 atoms, and about 0.3 eV below a gap of about 0.9 eV, with 2 holes between them for every 22 atoms."]}, "run_times": {"this_property": ["The learned potential PET-OMat, first guess at the structure, which DFT may not use (22 atoms): 9 s on 4 vCPUs (AMD EPYC).", "The learned potential PET-OMat, screening and relaxations of candidate slabs, 4 runs: from 1.7 min (at most 96 atoms, 1 face) to 6.6 min (at most 96 atoms, 12 faces) on 16 vCPUs (AMD EPYC), summing to 15 min.", "r²SCAN+rVV10 relaxation in a fixed cell, 6 runs (44 atoms, spin-polarised, cell with vacuum): from 1.9 min (20 k-points, 5 steps) to 4.0 min (20 k-points, 6 steps) on 16 vCPUs (AMD EPYC), summing to 19 min.", "r²SCAN+rVV10 relaxation in a fixed cell (88 atoms, 12 k-points, spin-polarised, cell with vacuum, 5 steps): 5.2 min on 32 vCPUs (AMD EPYC).", "r²SCAN+rVV10 single point, 11 runs (spin-polarised): from 72 s (22 atoms, 392 k-points) to 6.4 min (88 atoms, 20 k-points, cell with vacuum) on 16 vCPUs (AMD EPYC), summing to 33 min.", "r²SCAN+rVV10 single point with band energies (44 atoms, 35 k-points, bands at 14 k-points, spin-polarised, cell with vacuum): 3.0 min on 16 vCPUs (AMD EPYC).", "Together these used 21 vCPU-hours.", "These runs were for 7 cuts of its faces together."]}}